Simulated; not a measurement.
{"formula": "SrSb2O6", "space_group": "P6_3/mcm", "property": "band gap", "method": {"name": "HSE06, without phonons or spin–orbit coupling, but for the values that name the coupling", "program": "dft", "known_error": "In our tests on crystals other than halides to which it gave 4 to 6 eV, HSE06 missed 14 measured band gaps by 0.4 eV on average, nearly always too narrow, and 28 edges of absorption by as much, either way."}, "notes": ["The change that spin–orbit coupling makes to the gap is from HSE06 made self-consistent with it."], "structure": {"cell": {"a": 5.279, "c": 10.892}, "sites": [["Sr", "2a", 0, 0, 0.25], ["Sb", "4d", "1/3", "2/3", 0], ["O", "12k", 0.3763, 0, 0.1016]], "relaxed_in": "r²SCAN", "starting_structure": "a guess, made by putting other elements into another crystal's structure, and relaxing or resizing it with learned potentials"}, "values": {"band_gap_eV": 4.69, "gap_type": "indirect", "valence_top_at": "K", "conduction_bottom_at": "Γ", "least_direct_gap_eV": 5.08, "least_direct_gap_at": "Γ", "band_gap_with_spin_orbit_eV": 4.69, "least_direct_gap_with_spin_orbit_eV": 5.08}, "measured": ["Measured on Sr(SbO3)2 (P-31m): band gap 5.0 eV (powder, optical)."], "ground_state": {"method": "r²SCAN", "program": "dft", "energy_above_hull_meV_per_atom": 0, "band_gap_eV": 3.62, "band_gap_with_spin_orbit_eV": 3.62, "magnetic_order": "none"}, "run_times": {"this_property": ["HSE06 single point with band energies, 2 runs (18 atoms, 32 k-points): 17 s (bands at 2 k-points) and 20 s (bands at 1 k-point) on 16 vCPUs (AMD EPYC).", "HSE06+SOC single point with band energies (18 atoms, 32 k-points, bands at 1 k-point): 57 s on 32 vCPUs (AMD EPYC).", "Together these used 40 vCPU-minutes."]}}